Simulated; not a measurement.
{"formula": "Cs2BaCaBr6", "space_group": "Pmmn", "property": "Bader charges", "method": {"name": "r²SCAN+rVV10, with Bader's analysis of the density", "program": "our DFT code", "known_error": "In our tests on over 100 crystals, our DFT code's and VASP's mean charges of an element differed by 0.01 e in the median, and by about 0.3 e at most, in perchlorates, where our DFT code's match a calculation with all the electrons."}, "notes": ["A Bader charge is not an oxidation state: in a salt it's usually smaller, and in an alloy it also counts how the atoms share the space.", "Our own script averages the atoms' charges, and gives any maximum of the density on a bond between two like atoms of a non-metal or metalloid to those atoms.", "The remaining notes are on the crystal's structure and ground state.", "The gap of a halide in r²SCAN+rVV10 is typically 25 to 35% too narrow, by our tests."], "values": {"mean_charges_e": {"Cs": 0.88, "Ba": 1.54, "Ca": 1.55, "Br": -0.81}, "mean_basin_volumes_Å3": {"Cs": 43.4, "Ba": 27.4, "Ca": 13.2, "Br": 45.2}}, "structure": {"origin_choice": 2, "cell": {"a": 8.185, "b": 11.825, "c": 8.673}, "sites": [["Cs", "4e", 0.25, 0.0234, 0.2082], ["Ba", "2a", 0.25, 0.25, 0.7206], ["Ca", "2b", 0.25, 0.75, 0.7743], ["Br", "4e", 0.25, 0.5102, 0.7796], ["Br", "4f", 0.0037, 0.25, 0.4471], ["Br", "4f", 0.5109, 0.25, 0.986]], "relaxed_in": "r²SCAN+rVV10", "starting_structure": "a calculated one from the Alexandria database"}, "ground_state": {"method": "r²SCAN+rVV10", "program": "our DFT code", "energy_above_hull_meV_per_atom": 66, "magnetic_order": "none"}, "notes_on_the_results": {"notes": ["The basins leave out 5% of the cell, where the density is under 0.001 electrons per bohr³."]}, "run_times": {"this_property": ["Our DFT code, r²SCAN+rVV10 single point with Bader charges (20 atoms, 72 k-points): 53 s on 16 vCPUs (Intel Xeon)."]}}